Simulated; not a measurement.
{"subject": "Segregation of P in place of Ni to the coincidence interface of NiAl(110) with N-terminated wurtzite AlN(000-1)", "series": ["Guests in place of Ni at the coincidence interface of NiAl(110) with N-terminated wurtzite AlN(000-1), in which the guest changes", "P in place of Ni at the interfaces of NiAl (CsCl type), in which the other material or the faces that meet changes"], "method": "Plane-wave PAW r²SCAN, at a cutoff of 510 eV, with no spin–orbit coupling, zero-point energy or entropy. The periodic cell has 196 sites and one guest for every 0.93 nm² of the interface, 8.1 Å from its images. Its size is fixed, and its second interface, whose atoms are held, is 14.2 Å away across the NiAl. The learned potential PET-MAD proposed forms at the interface from 66 starts. r²SCAN relaxed 7 of those forms, mostly the likeliest to be lowest. The perfect crystal, in a cell of 128 sites, was searched likewise. Throughout, the perfect crystal included, the guest replaces one Ni atom. It may prefer another sort of site, which isn't compared here. A guest beside a vacancy wasn't tried, and a large one may lie lower there. Nor was it tried on the sites of the AlN or inside that, where it may lie lower. Relaxations ran to 0.015 eV/Å, looser than the program's default, on 4 k-points with a Gaussian smearing of 0.25 eV. Each energy is a single point on 26 k-points, at a smearing of 0.15 eV, with a search for lower electronic states, extrapolated to no smearing. In those the program solves a few k-points and interpolates to the rest, which isn't its default, and the search's trials take a coarser mesh. The other cells' meshes are about as dense. The other methods are such single points on r²SCAN's lowest structures, scaled to their own volume of NiAl: PBEsol (480 eV, lengths × 0.9993) and RPBE (480 eV, lengths × 1.0186). Neighbours are an element's atoms up to 1.25 times as far as its nearest. A Bader charge is left out where the program warned that the basins are ill-defined. A segregation energy is a form's energy less that of the guest's lowest form in the perfect crystal, so a negative one means that the interface binds it. Whether the guest would dissolve or precipitate isn't tested.", "known_errors": "In our tests on 6 cases at interfaces, twice the area moved the lowest segregation energy by 0.04 eV on average (8% of the mean size, and at most 0.11 eV), and the change in the work of separation by 0.07 eV on average (8% of the mean size, and at most 0.18 eV). Harder searches on other potentials found a form over 0.05 eV lower, in the bulk or at the interface, in none of 20 random cases, and on the faces in 4 of 20. None of those tests had a compound wire or SiO2. ", "lab_check": "Too few measurements could be compared to pass or fail our segregation energies at interfaces. Against the only one, a loosely measured enthalpy at Al's interface with Al₂O₃, r²SCAN bound the guest too weakly, by 57% of the measured size.", "clean_interface": {"method": "r²SCAN", "surface_cells_of_wire_and_partner": [8, 11], "angle_between_their_shortest_lattice_vectors_deg": 12.4, "wire_strain_percent": 0, "partner_principal_strains_percent": [3.7, -2.7], "wire_thickness_A": 14.2, "partner_thickness_A": 10.3, "wire_atoms_in_a_full_layer": 16, "wire_atoms_added_at_the_interface": -4, "wires_outer_layers": [{"atoms": 12, "spacing_from_the_partners_first_layer_A": 1.84}], "pairs_across_the_interface": {"Al-Al": {"shortest_A": 2.65, "within_2.9_A": {"pairs_per_nm2": 6.5, "mean_A": 2.77}}, "Al-N": {"shortest_A": 1.88, "within_2.3_A": {"pairs_per_nm2": 7.5, "mean_A": 1.94}}, "Ni-Al": {"shortest_A": 2.72, "within_2.94_A": {"pairs_per_nm2": 5.4, "mean_A": 2.83}}, "Ni-N": {"shortest_A": 1.98, "within_2.34_A": {"pairs_per_nm2": 5.4, "mean_A": 2.03}}}, "work_of_separation_J_m2": 3.96, "parted_face": "The faces keep the interface's own arrangement or number of atoms, so they aren't both perfect.", "work_of_adhesion_against_a_perfect_face_J_m2": 3.44, "work_of_parting_one_layer_within_the_wire_J_m2": 3.42, "found_by": "learned potentials' searches over translations and the number of the wire's formula units, with the lowest forms relaxed in r²SCAN. The orientation and termination were chosen, and the interface was kept sharp.", "antisites": "The clean interface already has Ni on a site of the crystal's Al (2.8 Å from the plane). Sites here are named by their atoms in the clean cell. So a guest or vacancy in such an atom's place is really on the other sublattice, and its binding includes that antisite's removal, while the other element in its place restores the crystal's order."}, "in_the_perfect_crystal": [{"form": "in place of Ni", "r²SCAN": {"site_without_the_guest": {"neighbours": "8 Al at a mean 2.48 Å and 6 Ni at a mean 2.86 Å", "Voronoi_volume_A3": 11.7}, "guest_to_neighbours_A": {"Al": [2.55, 2.55, 2.55, 2.55, 2.55, 2.55, 2.56, 2.56], "Ni": [2.88, 2.89, 2.89, 2.9, 2.9, 2.9]}, "guest_Voronoi_volume_A3": 12.6, "largest_move_of_the_host_A": 0.08, "guest_Bader_charge_e": -2.03}}], "at_the_interface": [{"form": "in place of Ni, 1.7 Å from the plane", "such_places_per_nm2": 1.08, "r²SCAN": {"site_without_the_guest": {"neighbours": "7 Al at a mean 2.53 Å and 7 Ni at a mean 2.77 Å", "Voronoi_volume_A3": 12.0}, "guest_off_that_site_A": 1.48, "guest_to_neighbours_A": {"Ni": [2.15, 2.19, 2.22, 2.23], "Al": [2.45, 2.66, 2.95]}, "guest_Voronoi_volume_A3": 13.9, "largest_move_of_the_host_A": 1.6, "guest_Bader_charge_e": -0.77, "segregation_energy_eV": -2.29}}, {"form": "in place of Ni, 2.8 Å from the plane", "such_places_per_nm2": 1.08, "r²SCAN": {"site_without_the_guest": {"neighbours": "5 Al at a mean 2.64 Å and 7 Ni at a mean 2.49 Å", "Voronoi_volume_A3": 11.6}, "guest_to_neighbours_A": {"Ni": [2.19, 2.28, 2.31, 2.33, 2.43, 2.45, 2.47], "Al": [2.68, 2.72, 2.84, 2.92, 2.97, 3.1]}, "guest_Voronoi_volume_A3": 11.3, "largest_move_of_the_host_A": 0.33, "guest_Bader_charge_e": -0.72, "segregation_energy_eV": -2.05}}, {"form": "in place of Ni, 1.6 Å from the plane (the tightest site)", "such_places_per_nm2": 1.08, "r²SCAN": {"site_without_the_guest": {"neighbours": "1 N at a mean 2.06 Å, 6 Al at a mean 2.52 Å and 3 Ni at a mean 2.63 Å", "Voronoi_volume_A3": 11.6}, "guest_off_that_site_A": 0.85, "guest_to_neighbours_A": {"Ni": [2.07, 2.26, 2.36], "Al": [2.34, 2.36, 2.46, 2.85, 2.86]}, "guest_Voronoi_volume_A3": 12.5, "largest_move_of_the_host_A": 0.53, "guest_Bader_charge_e": -1.61, "segregation_energy_eV": -2.02}}, {"form": "off its site, 1.6 Å from the plane, with one Ni site left empty 1.8 Å away", "such_places_per_nm2": 1.08, "r²SCAN": {"site_without_the_guest": {"neighbours": "7 Al at a mean 2.44 Å and 5 Ni at a mean 2.84 Å", "Voronoi_volume_A3": 12.5}, "guest_off_that_site_A": 1.77, "guest_to_neighbours_A": {"Ni": [2.2, 2.4], "Al": [2.37, 2.38, 2.5, 2.57], "N": [3.04, 3.1, 3.46]}, "guest_Voronoi_volume_A3": 15.3, "largest_move_of_the_host_A": 0.2, "segregation_energy_eV": -1.92}}, {"form": "off its site, 1.6 Å from the plane, with one Ni site left empty 2.1 Å away", "such_places_per_nm2": 1.08, "r²SCAN": {"site_without_the_guest": {"neighbours": "6 Al at a mean 2.37 Å and 5 Ni at a mean 2.67 Å", "Voronoi_volume_A3": 11.6}, "guest_off_that_site_A": 2.08, "guest_to_neighbours_A": {"Ni": [2.18, 2.49], "Al": [2.36, 2.39, 2.49, 2.52], "N": [2.89, 3.16, 3.45]}, "guest_Voronoi_volume_A3": 15.0, "largest_move_of_the_host_A": 0.25, "guest_Bader_charge_e": -1.77, "segregation_energy_eV": -1.85}}, {"form": "in place of Ni, 0.8 Å from the plane (the roomiest site)", "such_places_per_nm2": 1.08, "r²SCAN": {"site_without_the_guest": {"neighbours": "1 N at a mean 1.98 Å, 6 Al at a mean 2.64 Å and 3 Ni at a mean 2.83 Å", "Voronoi_volume_A3": 13.5}, "guest_off_that_site_A": 0.84, "guest_to_neighbours_A": {"N": [1.85], "Al": [2.37, 2.47, 2.58, 2.7], "Ni": [2.38, 2.59]}, "guest_Voronoi_volume_A3": 14.0, "largest_move_of_the_host_A": 0.62, "guest_Bader_charge_e": -0.76, "segregation_energy_eV": -1.35}}], "lowest_form": {"segregation_energy_eV": {"r²SCAN": -2.29, "PBEsol": -2.04, "RPBE": -1.94}, "agreement": "The methods agree on the sign. In r²SCAN, PBEsol and RPBE the interface binds the guest. They span 0.35 eV, or 15% of the largest."}, "cohesion": {"method": "The cell is parted between its two materials by 13 Å of vacuum, with a dipole correction, and relaxed. The change in the work of separation is the guest's energy on the faces less that in its lowest form at the interface (Rice and Wang's measure), so a positive one strengthens it and a negative one embrittles it. This is ideal brittle parting, with no plasticity, and it matters only as far as the guest gathers there. r²SCAN relaxed 3 of the potential's forms on the faces. The two materials stay joined at the cell's second interface.", "lab_check": "This sort missed its lab check, of the sign of a guest's effect on adhesion. With the guest in the lowest form that counted on either face, r²SCAN (in some cases r²SCAN+rVV10) had the right sign in 12 of 13 cases where it lowers a measured adhesion, and in 6 of 11 where it raises one (3 of 11 before we found values on oxides' faces unsound, and stopped counting them). With the guest kept on the wire's face those were 9 of 13 and 9 of 11. Most of the measurements are loose, and a bare face can be far more reactive than a real one.", "doubts": ["Some of these results are doubtful; see the notes after them."], "with_the_guest_on_the_face_of_the_wire": {"form": "0.4 Å beneath the outermost plane of the face of NiAl, though open to the vacuum, with one Ni site left empty 2.4 Å away", "r²SCAN": {"site_without_the_guest": {"neighbours": "6 Al at a mean 2.42 Å and 5 Ni at a mean 2.75 Å", "Voronoi_volume_A3": 13.5}, "guest_off_that_site_A": 2.37, "guest_to_neighbours_A": {"Ni": [2.31, 2.32], "Al": [2.48, 2.52, 2.64, 2.95]}, "largest_move_of_the_host_A": 0.64, "guest_Bader_charge_e": -1.51, "change_in_work_function_eV": 0.02, "segregation_energy_eV": -3.11}, "change_in_work_of_separation_eV_per_guest": {"r²SCAN": -0.82, "PBEsol": -0.79, "RPBE": -0.75}, "at_this_coverage": {"r²SCAN": {"J_m2": -0.14, "percent_of_the_clean_work": -3.6}}, "agreement": "The methods agree on the sign. In r²SCAN, PBEsol and RPBE it lowers the work of this parting, which may not be the easiest. They span 0.07 eV, or 9% of the largest."}, "with_the_guest_on_the_face_of_the_other_material": "No form there counted, so there's no value, though that parting may be the easier one.", "notes_on_the_results": {"doubts": ["In r²SCAN, PBEsol and RPBE, on the faces, the cell without the guest is magnetic, and the guest can change its moments.", "The clean NiAl parts more easily within itself, so this isn't where the joint would break, and its own atoms may also gain by staying on the other face."]}}, "structure": {"about": "The lowest form at the interface, relaxed in r²SCAN, in Å, from the guest outwards. The interface is normal to z.", "cell": [[0.0, 8.099, 0.0], [-11.454, 0.0, 0.0], [0.233, -0.344, 24.457]], "atoms": "P 0.00 0.00 0.00; Ni -1.21 1.57 0.83; Ni 1.73 -0.07 -1.33; Ni 0.16 1.87 -1.19; Ni -0.86 -1.92 0.74; Al 0.27 -2.07 -1.29; Al 2.51 0.37 0.79; Al -2.77 -0.15 1.01; Al 0.18 0.02 -3.16; N -1.32 0.92 2.74; N 1.97 0.15 2.58; N -0.24 -2.05 2.67; Al -2.53 1.93 -1.11; Al -2.48 -2.02 -1.15; Al 0.48 1.33 3.15; Al 0.49 3.36 0.74; Al -1.55 -0.87 3.29; Al 2.92 2.11 -1.19; Al 1.53 -1.63 3.10; Al 3.13 -1.97 -1.28; Ni -1.25 2.01 -3.26; Ni -1.20 -2.08 -3.25; Al -2.61 -0.04 -3.12; Ni 1.67 1.98 -3.22; N 0.80 3.13 2.62; Ni 1.64 -2.05 -3.24; Ni -1.06 4.03 -1.01; Ni -4.17 -0.04 -1.04; N -3.33 -1.24 2.63; Ni 1.68 -3.95 -1.12; Ni 4.34 0.12 -1.08; Ni -3.91 -2.11 0.66; Al 3.15 -0.03 -3.26; Ni -4.16 1.84 0.82; Al -2.48 3.91 0.91; Al -2.65 2.12 3.31; N 2.94 -2.87 2.53; Al 3.12 -3.62 0.78; Ni 4.27 2.20 0.78; Al 3.68 0.62 3.28; Al -0.57 -3.77 3.28; Al 0.24 3.95 -3.13; N 0.49 1.32 5.08; N -2.33 3.89 2.79; Ni -1.20 -0.04 -5.19; N 3.96 2.36 2.76; Ni -4.03 1.98 -3.06; Al 2.56 3.51 3.27; N -4.37 1.65 2.81; Ni -4.02 -2.03 -3.10; Ni 1.68 -0.05 -5.21; N -1.61 -0.88 5.17; N 1.53 -1.62 5.05; Al 0.26 1.99 -5.22; Al 0.26 -2.06 -5.22; Al 5.57 -0.06 0.87; Al -2.60 4.02 -3.10; Ni -3.96 4.00 -1.03; N 5.07 -0.56 2.65; Al -4.68 -0.09 3.35; Al -3.70 -3.01 3.25; Ni 4.53 2.02 -3.13; Al -1.27 0.89 5.72; Al 1.85 0.12 5.69; Ni 4.62 -2.10 -3.19; Al -5.54 -2.04 -1.10; Al 3.11 4.04 -3.19; Al -5.56 2.04 -1.09; Al -0.21 -2.06 5.72; Al 4.66 -2.33 3.18; Ni 4.47 -4.02 -1.10; Al -2.62 1.99 -5.19; Al -2.64 -2.06 -5.20; N -2.65 2.08 5.21; Al -5.50 -0.02 -3.12; N 3.61 0.58 5.16; Al 3.13 1.99 -5.19; Al 3.16 -2.06 -5.20; N -0.56 -3.82 5.17; Al 0.81 3.08 5.72; Ni -4.03 -0.03 -5.18; Ni -1.19 4.03 -5.16; N 2.55 3.54 5.15; Ni 1.69 4.03 -5.17; Al -3.35 -1.32 5.77; Al -5.44 -4.02 0.85; Ni 4.61 -0.03 -5.21; Al 2.88 -2.79 5.70; N -5.44 -3.54 2.71; N -4.72 -0.14 5.21; N -3.70 -3.05 5.16; Al 5.69 2.80 3.30; Al 0.28 -0.04 -7.21; N 4.62 -2.34 5.10; Al -2.32 3.85 5.74; Al 3.93 2.35 5.74; Al -4.40 1.63 5.76; Al -5.44 4.01 -3.11; Ni -1.15 1.98 -7.23; Ni -1.17 -2.07 -7.21; Al 4.97 -0.60 5.74; Al -2.59 -0.04 -7.20; Ni -4.03 4.00 -5.16; Ni 1.74 -2.07 -7.20; Ni 1.73 1.98 -7.23; Al -5.44 1.98 -5.14; N -1.30 0.90 7.62; Al -5.43 -2.06 -5.18; N 1.82 0.15 7.59; Al 3.16 -0.04 -7.20; N -0.25 -2.03 7.62; Ni 4.60 3.99 -5.17; N 5.68 2.81 5.19; Al 0.29 4.00 -7.19; N 0.79 3.10 7.62; Al 0.44 1.34 8.18; Al -1.63 -0.85 8.24; N -3.37 -1.29 7.66; Ni -4.02 1.98 -7.19; Al 1.48 -1.59 8.23; Ni -4.03 -2.06 -7.26; N 2.85 -2.78 7.60; Al -2.59 4.01 -7.20; Al -5.46 -3.52 5.72; Ni 4.59 1.99 -7.18; Al 3.16 4.01 -7.17; Ni 4.60 -2.06 -7.24; N -2.34 3.86 7.64; Al -2.68 2.09 8.20; N 3.90 2.38 7.63; Al 3.56 0.61 8.18; N -4.43 1.65 7.65; Al -5.44 -0.04 -7.21; Al -0.58 -3.79 8.20; N 4.95 -0.57 7.63; Ni -1.14 -0.06 -9.20; Al 2.53 3.57 8.21; Ni 1.76 -0.08 -9.22; Al 0.32 -2.08 -9.22; Al 0.32 1.96 -9.27; Al -3.73 -3.05 8.18; Al -4.77 -0.11 8.23; Al 4.59 -2.33 8.18; Al -2.56 1.98 -9.24; Al -2.58 -2.07 -9.26; Al -5.43 4.01 -7.18; Al 3.15 1.97 -9.27; N -5.48 -3.51 7.61; Al 3.21 -2.07 -9.27; Ni -4.01 -0.03 -9.20; Ni -1.11 4.00 -9.20; N 0.41 1.31 10.06; Ni 1.77 4.00 -9.17; Ni 4.60 -0.03 -9.22; N -1.66 -0.87 10.16; N 1.47 -1.60 10.13; Al 5.64 2.83 8.22; N -2.72 2.07 10.10; N 3.55 0.57 10.08; Ni -4.02 4.01 -9.20; N -0.59 -3.83 10.11; Al 1.80 0.17 10.70; Al -1.32 0.91 10.75; Al -5.44 1.98 -9.23; Al -5.44 -2.06 -9.32; Ni 4.59 3.99 -9.16; Al -0.27 -2.09 10.80; N 2.53 3.53 10.12; Al 0.79 3.03 10.67; N -3.76 -3.09 10.07; N -4.79 -0.14 10.13; Al 0.31 -0.07 -11.21; N 4.56 -2.35 10.06; Al -3.41 -1.35 10.73; Ni -1.07 -2.07 -11.20; Al 2.85 -2.80 10.77; Al -2.54 -0.04 -11.22; Ni -1.13 1.96 -11.29; Al -2.36 3.84 10.60; Ni 1.81 -2.10 -11.24; Al 3.90 2.30 10.77; Al 3.19 -0.06 -11.24; Ni 1.75 1.93 -11.42; Al 4.91 -0.62 10.67; Al -4.46 1.62 10.79; Al 0.34 4.00 -11.15; N 5.63 2.82 10.13; Ni -4.03 1.99 -11.22; Al -2.54 4.00 -11.14; Ni -3.96 -2.05 -11.38; Al 3.19 4.00 -11.20; Ni 4.58 1.98 -11.27; Al -5.38 -0.03 -11.26; Al -5.51 -3.50 10.67; Ni 4.65 -2.06 -11.50; Al -5.42 3.99 -11.19"}, "run_times": ["relaxations with the learned potential PET-MAD, which propose the guest's sites, 3 runs (128 to 196 atoms): 58 to 460 s each on 16 vCPUs (AMD EPYC, Intel Xeon).", "r²SCAN relaxation, 14 runs (128 to 196 atoms): 128 to 732 s each on 8 vCPUs (AMD EPYC, Intel Xeon).", "r²SCAN single point, with a search for lower electronic states, in the DFT code (128 atoms): 36 s on one H200.", "r²SCAN single point, with a search for lower electronic states, in the DFT code, 7 runs (128 to 196 atoms): 289 to 889 s each on 16 vCPUs (AMD EPYC, Intel Xeon).", "PBEsol stresses of the perfect crystal, for its lattice, in the DFT code (2 atoms): 5 s on 16 vCPUs (AMD EPYC).", "PBEsol single point, with a search for lower electronic states, in the DFT code, 2 runs (128 to 196 atoms): 119 to 345 s each on 16 vCPUs (AMD EPYC, Intel Xeon).", "PBEsol single point, with a search for lower electronic states, in the DFT code (128 atoms): 19 s on one H200.", "RPBE stresses of the perfect crystal, for its lattice, in the DFT code (2 atoms): 7 s on 16 vCPUs (AMD EPYC).", "RPBE single point, with a search for lower electronic states, in the DFT code, 2 runs (128 to 196 atoms): 93 to 711 s each on 16 vCPUs (Intel Xeon).", "RPBE single point, with a search for lower electronic states, in the DFT code, 3 runs (128 to 196 atoms): 23 to 103 s each on one H100.", "r²SCAN single point, with a search for lower electronic states, in the DFT code, 3 runs (196 atoms): 52 to 179 s each on one H100.", "PBEsol single point, with a search for lower electronic states, in the DFT code, 2 runs (196 atoms): 24 to 85 s each on one H100.", "r²SCAN relaxation (196 atoms): 31 s on one H100.", "r²SCAN relaxation, 4 runs (196 atoms): 554 to 2,827 s each on 16 vCPUs (AMD EPYC, Intel Xeon).", "PBEsol single point, with a search for lower electronic states, in the DFT code (196 atoms): 1,093 s on 32 vCPUs (AMD EPYC).", "RPBE single point, with a search for lower electronic states, in the DFT code (196 atoms): 997 s on 32 vCPUs (AMD EPYC)."]}